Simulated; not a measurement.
{"formula": "BaMo3O10", "space_group": "P2_1/c", "property": "second-order optical susceptibility", "method": {"name": "the symmetry of the structure as r²SCAN relaxed it, within 0.03 Å", "program": "dft", "known_error": "It is exact for that structure, but the relaxation can lose a weak distortion, and can't find one that the starting structure's symmetry forbids."}, "notes": ["The remaining notes are on the crystal's structure and ground state.", "The gap in r²SCAN is typically 20 to 30% too narrow, by our tests."], "values": {"powder_d_pm_per_V": 0.0, "largest_d_with_pump_and_harmonic_polarised_alike_pm_per_V": 0.0}, "structure": {"cell": {"a": 7.063, "b": 7.571, "c": 15.136, "beta": 106.34}, "sites": [["Ba", "4e", 0.1779, 0.1276, 0.3165], ["Mo", "4e", 0.2817, 0.1371, 0.6002], ["Mo", "4e", 0.3296, 0.6474, 0.6348], ["Mo", "4e", 0.3479, 0.6276, 0.4148], ["O", "4e", 0.1068, 0.1468, 0.6607], ["O", "4e", 0.111, 0.6113, 0.6617], ["O", "4e", 0.1464, 0.1297, 0.4877], ["O", "4e", 0.189, 0.6153, 0.3066], ["O", "4e", 0.1961, 0.636, 0.4909], ["O", "4e", 0.3439, 0.6127, 0.1195], ["O", "4e", 0.3663, 0.1205, 0.1149], ["O", "4e", 0.4318, 0.1128, 0.929], ["O", "4e", 0.4332, 0.6394, 0.9157], ["O", "4e", 0.4953, 0.135, 0.7577]], "relaxed_in": "r²SCAN", "starting_structure": "a calculated one from the Materials Project"}, "ground_state": {"method": "r²SCAN", "program": "dft", "energy_above_hull_meV_per_atom": 6, "magnetic_order": "none"}, "notes_on_the_results": {"notes": ["It is zero, since the crystal has an inversion centre.", "The remaining notes are on the crystal's structure and ground state.", "The crystal's relaxation began in space group P2_1 with 56 atoms in the primitive cell, and ended within 0.03 Å of the higher symmetry of space group P2_1/c."]}}